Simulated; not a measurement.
{"formula": "Ba5Ge3F", "space_group": "I4/mcm", "property": "optical response and colour of a metal", "method": {"name": "r²SCAN", "program": "dft", "known_error": "In our tests on 21 metals, its reflectance near 633 nm missed the measured one by 4 percentage points in the median, but by 19 to 28 in copper, TiN and AuAl₂, and in an earlier test by 38 in VN."}, "notes": ["The spectrum is that of independent particles, without local fields or spin–orbit coupling. The free electrons' damping isn't calculated, but taken as 0.1 eV. The transitions between bands are smeared by 0.1 eV, and their lifetimes, which would smooth peaks and dips, are left out.", "A reflectance is a flat surface's at normal incidence, and the colour is that of its mirror reflection in daylight. They and ε are means over polarisations. The film is free-standing and has that mean ε, and the sunlight is AM1.5G. The sphere is far smaller than the wavelength, and a value for a range is a mean over photon energy.", "The lowest plasmon is taken as the first energy at which ε₁ rises through zero with an ε₂ under 2, or under 5 if that zero is sharp. The strongest peak of energy loss can lie far higher. Over 8 eV ε₁ often grazes zero, so the plasmon can be many eV wide, and another zero could have counted. Its energy hasn't been tested against measurement."], "values": {"unscreened_plasma_energy_of_free_electrons_eV": 1.73, "least_unscreened_plasma_energy_over_polarisations_eV": 0.78, "polarisation_of_plasmon_and_onset": "across c", "lowest_plasmon_eV": 8.82, "interband_onset_eV": null, "reflectance_percent": {"450 nm": 39, "550 nm": 45, "633 nm": 46, "650 nm": 46}, "permittivity_at_633_nm": {"ε1": 4.4, "ε2": 16}, "interband_ε2": {"0.5 eV": 3.6, "0.75 eV": 2.3, "1 eV": 1.7, "1.25 eV": 6.3, "1.5 eV": 14, "2 eV": 15, "3 eV": 8.5, "5 eV": 5.5}, "colour_CIELAB": {"L*": 72, "a*": -1, "b*": 7, "C*": 7}, "sunlight_absorbed_by_an_opaque_piece_percent": 60, "daylight_through_a_10_nm_film_percent": 33, "width_of_hyperbolic_range_eV": 0.15, "absorption_of_a_small_sphere_in_water_um2_per_um3": {"400 to 700 nm": 19, "700 to 1350 nm": 2.9}, "mean_interband_ε2_from_800_to_2500_nm": 5.2}, "structure": {"cell": {"a": 8.528, "c": 16.585}, "sites": [["Ba", "4c", 0, 0, 0], ["Ba", "16l", 0.1708, 0.6708, 0.1498], ["Ge", "4a", 0, 0, 0.25], ["Ge", "8h", 0.395, 0.895, 0], ["F", "4b", 0, 0.5, 0.25]], "relaxed_in": "r²SCAN", "starting_structure": "a calculated one from the Alexandria database"}, "ground_state": {"method": "r²SCAN", "program": "dft", "energy_above_hull_meV_per_atom": 11, "magnetic_order": "none"}, "notes_on_the_results": {"notes": ["The free electrons' plasma energy is 1.73 eV (2.0 across c and 0.8 along c). The plasmon is given for light polarised across c, where the crystal conducts best. That polarisation's ε₁ first rises through zero at 0.64 eV, but with an ε₂ of 4.1 that is too damped to count as a plasmon. With such a loss a zero counts only if its width is under a fifth of its energy, and this one's width is 0.18 eV, which depends on the assumed damping. The lowest zero that is sharp, or has little loss, is the plasmon at 8.82 eV.", "Up to 8 eV, the mean ε₂ of the transitions between bands has a local peak of 18 at 1.8 eV. For light polarised across c, the ε₂ of the transitions between bands is already over 1 at 0.3 eV, the lowest energy that is looked at, so no onset is given. A clear window, in which it stays under 1 just above the plasmon, is looked for only where the plasmon lies under 5 eV.", "At 633 nm, depending on the polarisation, it reflects 44% across c and 49% along c, a contrast of 6 points by the unrounded values.", "The absorption of a small sphere of it in water has no strong, clear peak between 0.5 and 5 eV, but rises to 82 μm² per μm³ by 5 eV. The sphere's plasmon needs ε₁ near −3.5 and a small ε₂.", "From 0.37 eV to 0.52 eV the crystal is hyperbolic: ε₁ is negative for one polarisation and positive for another, and in both larger in size than ε₂. The loss matters least at 0.43 eV, where ε is −15 + 10i across c and 7.9 + 4.8i along c. Its lower end is set by the positive ε₁, and just beyond it ε is 6.7 + 7.1i along c. Its upper end is set by the negative ε₁, and just beyond it ε is −5.9 + 6.2i across c."]}, "run_times": {"this_property": ["r²SCAN single point with independent-particle optics (18 atoms, 5×5×5 k-mesh, 310 bands, k·p interpolation between the k-points): 3.7 min on 4 vCPUs (AMD EPYC)."]}}